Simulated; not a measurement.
{"formula": "CsPH", "space_group": "P1", "property": "band gap", "method": {"name": "HSE06, without phonons or spin–orbit coupling, but for the values that name the coupling", "program": "dft", "known_error": "In our tests on 150 semiconductors to which it gave 1 to 4 eV, HSE06 missed the measured gap by 0.3 eV on average, and was up to about 1 eV too narrow in ionic ones."}, "notes": ["HSE06's band edges were sought on its k-mesh, at points where the ground state's bands lie at or near their edges, and where its own levels pointed to a narrower gap. So a place that symmetry doesn't fix is usually taken from those bands, and is only rough.", "Coordinates of k are in the reciprocal axes of the conventional cell."], "values": {"band_gap_eV": 2.7, "gap_type": "indirect", "valence_top_at": "zone-boundary point k = (0, 0.5, −0.5)", "conduction_bottom_at": "near k = (0, 0.2, 0.15)", "least_direct_gap_eV": 2.87, "least_direct_gap_at": "near k = (0.02, 0.25, 0.17)", "band_gap_with_spin_orbit_eV": 2.7}, "structure": {"cell": {"a": 5.453, "b": 6.354, "c": 6.558, "alpha": 87.06, "beta": 65.51, "gamma": 66.42}, "sites": [["Cs", "1a", 0, 0, 0], ["Cs", "1a", 0.0396, 0.4553, 0.4811], ["P", "1a", 0.3797, 0.3757, 0.8588], ["P", "1a", 0.6812, 0.0602, 0.6202], ["H", "1a", 0.3907, 0.5539, 0.7132], ["H", "1a", 0.4971, 0.0085, 0.539]], "relaxed_in": "r²SCAN+rVV10", "starting_structure": "a calculated one from the Alexandria database"}, "ground_state": {"method": "r²SCAN+rVV10", "program": "dft", "energy_above_hull_meV_per_atom": 20, "band_gap_eV": 2.07, "magnetic_order": "none"}, "notes_on_the_results": {"notes": ["Spin–orbit coupling doesn't change the gap in r²SCAN on this structure, and so is taken not to change HSE06's."]}, "run_times": {"this_property": ["HSE06 single point with band energies (6 atoms, 60 k-points, bands at 9 k-points): 15 s on 16 vCPUs (Intel Xeon).", "r²SCAN single point, 2 runs (6 atoms): 4 s (60 k-points) and 26 s (210 k-points) on 4 vCPUs (AMD EPYC).", "r²SCAN single point with band energies (6 atoms, 60 k-points, bands at 195 k-points): 4 s on 16 vCPUs (AMD EPYC).", "r²SCAN single point with band energies (6 atoms, 60 k-points, bands at 39 k-points): 16 s on 4 vCPUs (AMD EPYC).", "r²SCAN+SOC single point with band energies (6 atoms, 60 k-points, with a search for the band edges over many further k-points): 24 s on 16 vCPUs (Intel Xeon).", "Together these used 15 vCPU-minutes.", "Of these, the runs added for a study of the band edges with spin–orbit coupling (methods run: r²SCAN, r²SCAN+SOC) used 11 vCPU-minutes.", "A calculation may also rest on runs that weren't added for it."]}}